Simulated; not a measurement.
{"formula": "BaZrSe3", "space_group": "Pnma", "property": "band gap", "method": {"name": "HSE06, without phonons or spin–orbit coupling, but for the values that name the coupling", "program": "dft", "known_error": "In our tests on 150 semiconductors to which it gave 1 to 4 eV, HSE06 missed the measured gap by 0.3 eV on average, and was up to about 1 eV too narrow in ionic ones."}, "notes": ["The change that spin–orbit coupling makes to the gap is from HSE06 made self-consistent with it.", "In our tests on 16 gaps under 4 eV, HSE06 with the coupling was 0.2 eV narrower than measured on average, and it can be 1 eV narrower in an ionic crystal."], "caution": "The crystal's structure or ground state is in some doubt; see the notes after the results.", "structure": {"cell": {"a": 7.475, "b": 10.418, "c": 7.222}, "sites": [["Ba", "4c", 0.0668, 0.25, 0.482], ["Zr", "4a", 0, 0, 0], ["Se", "4c", 0.4959, 0.25, 0.5732], ["Se", "8d", 0.2018, 0.5374, 0.6998]], "relaxed_in": "r²SCAN+rVV10", "starting_structure": "a calculated one from the Open Quantum Materials Database"}, "values": {"band_gap_eV": 1.36, "gap_type": "direct", "valence_top_at": "Γ", "conduction_bottom_at": "Γ", "least_direct_gap_eV": 1.36, "band_gap_with_spin_orbit_eV": 1.18, "least_direct_gap_with_spin_orbit_eV": 1.18}, "ground_state": {"method": "r²SCAN+rVV10", "program": "dft", "energy_above_hull_meV_per_atom": 27, "band_gap_eV": 1.0, "magnetic_order": "none"}, "notes_on_the_results": {"notes": ["The remaining notes are on the crystal's structure and ground state.", "The crystal lies 27 meV per atom above another structure of this formula, one from the Materials Project in space group Pnma too but with its atoms arranged differently."]}, "run_times": {"this_property": ["HSE06 single point with band energies (20 atoms, 36 k-points, bands at 8 k-points): 65 s on 32 vCPUs (Intel Xeon).", "HSE06 single point with band energies (20 atoms, 8 k-points, bands at 6 k-points): 40 s on 16 vCPUs (Intel Xeon).", "r²SCAN+SOC single point with band energies (20 atoms, 18 k-points, with a search for the band edges over many further k-points): 44 s on 16 vCPUs (Intel Xeon).", "HSE06+SOC single point (20 atoms, 8 k-points): 2.9 min on 32 vCPUs (Intel Xeon).", "r²SCAN single point, 2 runs (20 atoms): 24 s (24 k-points) and 41 s (72 k-points) on 4 vCPUs (Intel Xeon).", "r²SCAN single point with band energies, 2 runs (20 atoms, 24 k-points): 13 s (bands at 18 k-points) and 21 s (bands at 42 k-points) on 16 vCPUs (Intel Xeon).", "Together these used 2.7 vCPU-hours."]}}